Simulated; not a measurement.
{"formula": "CsCrO3Cl", "space_group": "Pnma", "property": "relaxed structure and formation energy", "method": {"name": "r²SCAN", "program": "dft", "known_error": "On oxides and halides in our tests, it missed measured formation enthalpies by 0.07 eV per atom and volumes by 1% on average. Its competing phases and elements may have used one too. Put on one zero, their energies agreed within 0.13 meV per atom in nine of ten, but about one magnetic run in fifty ended in another state."}, "notes": ["The hull is built from a list of measured and predicted phases of these elements, in the same method. Most of those were relaxed by a learned potential and then loosely by DFT, which in a few left the potential's cell as it was.", "In our tests the cohesive energies of 22 transition metals missed by 0.4 eV per atom on average, and a compound carries its elements' errors in proportion.", "A label such as O1 counts that element's sites, in the structure's order.", "The formation energy is relative to bcc Cs, antiferromagnetic bcc Cr, Cl₂ molecules and O₂ molecules.", "Our list of phases has no other structure of this formula, so none was compared.", "In a chromate or an alkali metal's vanadate, the gap in r²SCAN can be too wide, as four were by 15 to 23% in our tests."], "structure": {"cell": {"a": 9.88, "b": 6.018, "c": 8.779}, "sites": [["Cs", "4c", 0.2086, 0.25, 0.1171], ["Cr", "4c", 0.0166, 0.25, 0.7363], ["Cl", "4c", 0.1084, 0.25, 0.5101], ["O", "4c", 0.3558, 0.25, 0.7834], ["O", "8d", 0.0643, 0.0312, 0.8249]], "relaxed_in": "r²SCAN", "before_relaxation": {"source": "a calculated one from the Materials Project", "space_group": "Pnma", "cell": {"a": 10.222, "b": 6.197, "c": 9.012}, "sites": [["Cs", "4c", 0.2075, 0.25, 0.1178], ["Cr", "4c", 0.0169, 0.25, 0.7371], ["Cl", "4c", 0.1095, 0.25, 0.5171], ["O", "4c", 0.3591, 0.25, 0.7848], ["O", "8d", 0.0623, 0.0344, 0.8264]]}}, "values": {"formation_energy_eV_per_atom": -1.91, "energy_above_hull_meV_per_atom": 0, "cohesive_energy_eV_per_atom": 4.24, "band_gap_eV": 3.12, "gap_is_direct": true, "least_direct_gap_eV": 3.12, "density_g_per_cm3": 3.41, "volume_Å3_per_atom": 21.75, "magnetic_order": "none", "dimensions_of_bonding": 3, "is_polar": false, "nearest_neighbours_Å": {"Cr–O": 1.6, "Cr–Cl": 2.18, "Cs–O": 3.22}, "neighbours": {"Cs": "9 O at 3.22 to 3.40 Å and 3 Cl (1 at 3.59 and 2 at 3.63 Å) [1 more Cl at 4.10 Å]", "Cr": "3 O at 1.60 Å and 1 Cl at 2.18 Å [CrO₃Cl tetrahedron]", "Cl": "1 Cr at 2.18 Å and 3 Cs (1 at 3.59 and 2 at 3.63 Å)", "O1": "1 Cr at 1.60 Å and 3 Cs (1 at 3.27 and 2 at 3.40 Å)", "O2": "1 Cr at 1.60 Å and 3 Cs (2 at 3.22 and 1 at 3.35 Å)"}, "shortest_distances_of_other_pairs_Å": {"Cs–Cr": 3.84}, "lowest_mixture_of_other_formulas": [{"formula": "CsCr3O8", "space_group": "C2/m", "share_of_atoms": 0.4, "formation_energy_eV_per_atom": -2.076, "structure_is_by_analogy": true}, {"formula": "Cs2Cr2O7", "space_group": "C2/c", "share_of_atoms": 0.367, "formation_energy_eV_per_atom": -2.046, "structure_is_by_analogy": true}, {"formula": "CsCl3", "space_group": "Pnma", "share_of_atoms": 0.2, "formation_energy_eV_per_atom": -1.251, "structure_is_by_analogy": true}, {"formula": "CsCl", "space_group": "Pm-3m", "share_of_atoms": 0.033, "formation_energy_eV_per_atom": -2.248, "structure_is_from": "the Materials Project"}], "energy_above_that_mixture_meV_per_atom": -4}, "notes_on_the_results": {"notes": ["DFT reaches this structure both by itself and after a learned potential has taken the relaxation's first steps. No distortion of lower symmetry was looked for, except any that an order of spins or orbitals brings, so the crystal may be unstable against one.", "The CsCr₃O₈ in the mixture lies 7 meV per atom below a measured form, which is in space group Pnma (COD 1542252).", "No moments survive from a start with parallel spins.", "The band gap is direct, at Γ. The conduction bands are as low at the zone-boundary point k = (0, 0.5, 0.5), to within 0.01 eV. Here k is in the reciprocal axes of the conventional cell."]}, "run_times": {"relaxation_and_ground_state": ["r²SCAN single point, 2 runs (24 atoms, 24 k-points, spin-polarised): 29 s each on 4 vCPUs (AMD EPYC).", "r²SCAN single point (24 atoms, 72 k-points): 9 s on 16 vCPUs (AMD EPYC).", "r²SCAN relaxation (24 atoms, 24 k-points, 7 steps): 16 s on 16 vCPUs (AMD EPYC).", "r²SCAN relaxation (24 atoms, 12 k-points, 6 steps): 32 s on 4 vCPUs (AMD EPYC).", "r²SCAN single point with band energies, 2 runs (24 atoms, 24 k-points): 10 s (bands at 15 k-points) and 14 s (bands at 57 k-points) on 16 vCPUs (AMD EPYC).", "Together these used 19 vCPU-minutes."]}}